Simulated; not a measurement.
{"formula": "BaCu2BiSb", "space_group": "P4/nmm", "property": "optical response and colour of a metal", "method": {"name": "r²SCAN+rVV10", "program": "dft", "known_error": "In our tests on 21 metals, its reflectance near 633 nm missed the measured one by 4 percentage points in the median, but by 19 to 28 in copper, TiN and AuAl₂, and in an earlier test by 38 in VN."}, "notes": ["The spectrum is that of independent particles, without local fields or spin–orbit coupling. The free electrons' damping isn't calculated, but taken as 0.1 eV. The transitions between bands are smeared by 0.1 eV, and their lifetimes, which would smooth peaks and dips, are left out.", "A reflectance is a flat surface's at normal incidence, and the colour is that of its mirror reflection in daylight. They and ε are means over polarisations. The film is free-standing and has that mean ε, and the sunlight is AM1.5G. The sphere is far smaller than the wavelength, and a value for a range is a mean over photon energy. The dip is the lowest clear local minimum from 390 to 750 nm, and its place is only rough.", "r²SCAN+rVV10 puts the filled d bands of Cu too high, so any transitions from them begin too low, in a true metal by some tenths of an eV.", "The lowest plasmon is taken as the first energy at which ε₁ rises through zero with an ε₂ under 2, or under 5 if that zero is sharp. The strongest peak of energy loss can lie far higher. Over 8 eV ε₁ often grazes zero, so the plasmon can be many eV wide, and another zero could have counted. Its energy hasn't been tested against measurement."], "values": {"unscreened_plasma_energy_of_free_electrons_eV": 4.49, "least_unscreened_plasma_energy_over_polarisations_eV": 2.24, "polarisation_of_plasmon_and_onset": "across c", "lowest_plasmon_eV": 11.95, "interband_onset_eV": null, "reflectance_percent": {"450 nm": 49, "550 nm": 43, "633 nm": 38, "650 nm": 37}, "permittivity_at_633_nm": {"ε1": 9.7, "ε2": 9.7}, "dip_in_reflectance": {"wavelength_nm": 700, "reflectance_percent": 35}, "interband_ε2": {"0.5 eV": 40, "0.75 eV": 22, "1 eV": 12, "1.25 eV": 6.8, "1.5 eV": 5.0, "2 eV": 10, "3 eV": 14, "5 eV": 7.0}, "colour_CIELAB": {"L*": 71, "a*": -3, "b*": -6, "C*": 7}, "sunlight_absorbed_by_an_opaque_piece_percent": 49, "daylight_through_a_10_nm_film_percent": 30, "width_of_hyperbolic_range_eV": 0.31, "absorption_of_a_small_sphere_in_water_um2_per_um3": {"400 to 700 nm": 14, "700 to 1350 nm": 9.4}, "mean_interband_ε2_from_800_to_2500_nm": 15}, "structure": {"origin_choice": 2, "cell": {"a": 4.726, "c": 10.831}, "sites": [["Ba", "2c", 0.25, 0.25, 0.2313], ["Cu", "2a", 0.75, 0.25, 0], ["Cu", "2c", 0.25, 0.25, 0.6391], ["Bi", "2b", 0.75, 0.25, 0.5], ["Sb", "2c", 0.25, 0.25, 0.8779]], "relaxed_in": "r²SCAN+rVV10", "starting_structure": "a calculated one from the Open Quantum Materials Database"}, "ground_state": {"method": "r²SCAN+rVV10", "program": "dft", "energy_above_hull_meV_per_atom": 23, "magnetic_order": "none"}, "notes_on_the_results": {"notes": ["The free electrons' plasma energy is 4.49 eV (5.3 across c and 2.2 along c). The plasmon is given for light polarised across c, where the crystal conducts best. That polarisation's ε₁ first rises through zero at 1.70 eV, but with an ε₂ of 7.0 that is too damped to count as a plasmon. The lowest zero that is sharp, or has little loss, is the plasmon at 11.95 eV.", "Up to 8 eV, the mean ε₂ of the transitions between bands has a local peak of 17 at 2.6 eV. For light polarised across c, the ε₂ of the transitions between bands is already over 1 at 0.3 eV, the lowest energy that is looked at, so no onset is given. A clear window, in which it stays under 1 just above the plasmon, is looked for only where the plasmon lies under 5 eV.", "At 633 nm, depending on the polarisation, it reflects 36% across c and 44% along c, a contrast of 8 points.", "Between 0.5 and 5 eV, a small sphere of it in water absorbs with its most prominent peak at 1.59 eV, where its cross-section for each volume is 17 μm² per μm³ and ε is −3.0 + 6.8i for the polarisation that absorbs most. By 5 eV that cross-section has risen further, to 69. The sphere's plasmon needs ε₁ near −3.5 and a small ε₂.", "From 1.14 eV to 1.45 eV the crystal is hyperbolic: ε₁ is negative for one polarisation and positive for another, and in both larger in size than ε₂. The loss matters least at 1.22 eV, where ε is −17 + 11i across c and 5.8 + 3.6i along c. Its lower end is set by the positive ε₁, and just beyond it ε is 4.0 + 4.2i along c. Its upper end is set by the negative ε₁, and just beyond it ε is −7.0 + 7.2i across c."]}, "run_times": {"this_property": ["r²SCAN+rVV10 single point with independent-particle optics (10 atoms, 256 k-points, 128-point k-mesh for the optics, 158 bands, k·p interpolation between the k-points): 1.7 min on 4 vCPUs (AMD EPYC)."]}}